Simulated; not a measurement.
{"formula": "Sr2Pt3AgIn4", "space_group": "P-4m2", "property": "Bader charges", "method": {"name": "r²SCAN, with Bader's analysis of the density", "program": "our DFT code", "known_error": "In our tests on over 100 crystals, our DFT code's and VASP's mean charges of an element differed by 0.01 e in the median, and by about 0.3 e at most, in perchlorates, where our DFT code's match a calculation with all the electrons."}, "notes": ["Sites are numbered by element in the order of the structure's list, and are given only where an element's atoms differ by 0.05 e or more.", "A Bader charge is not an oxidation state: in a salt it's usually smaller, and in an alloy it also counts how the atoms share the space.", "Our own script averages the atoms' charges, and gives any maximum of the density on a bond between two like atoms of a non-metal or metalloid to those atoms.", "Electrons between the atoms, as in an electride, count as an atom's unless the density has a maximum there.", "The values leave out spin–orbit coupling."], "values": {"mean_charges_e": {"Sr": 1.46, "Pt": -1.38, "Ag": -0.46, "In": 0.42}, "charges_of_unlike_sites_e": {"Pt1": -1.22, "Pt2": -1.45, "In1": 0.48, "In2": 0.48, "In3": 0.36}, "mean_basin_volumes_Å3": {"Sr": 19.9, "Pt": 29.9, "Ag": 23.2, "In": 21.4}}, "structure": {"cell": {"a": 4.718, "c": 10.708}, "sites": [["Sr", "2g", 0, 0.5, 0.244], ["Pt", "1a", 0, 0, 0], ["Pt", "2g", 0, 0.5, 0.628], ["Ag", "1b", 0.5, 0.5, 0], ["In", "1c", 0.5, 0.5, 0.5], ["In", "1d", 0, 0, 0.5], ["In", "2g", 0, 0.5, 0.8743]], "relaxed_in": "r²SCAN", "starting_structure": "a calculated one from the Alexandria database"}, "ground_state": {"method": "r²SCAN", "program": "our DFT code", "energy_above_hull_meV_per_atom": 40, "magnetic_order": "none"}, "run_times": {"this_property": ["Our DFT code, r²SCAN single point with Bader charges (10 atoms, 384 k-points): 36 s on 4 vCPUs (AMD EPYC)."]}}